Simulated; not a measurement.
{"formula": "CuZnF5", "space_group": "P2_1/c", "property": "electric field gradients and quadrupole couplings", "method": {"name": "r²SCAN", "program": "dft", "known_error": "In our tests on 74 crystals, none a known magnet or with a U, 83 quadrupole couplings lay typically 10% from the measured ones, but small ones can be far off, and in four salts with nearly degenerate d orbitals Fe's Mössbauer splittings were mostly 1.6 to 3 times too large."}, "notes": ["The gradients are for atoms at rest. Vzz is the tensor's principal value of largest size. A coupling is the size of eQVzz/h, for the isotope's tabulated quadrupole moment Q (Stone, IAEA, INDC(NDS)-0833, 2021). A site's number counts its element's sites in the structure's order.", "The gradients are those of the magnetic state, whose order, uneven filling of the orbitals or slight distortion can give a site a gradient or an asymmetry that the structure's symmetry forbids. Where it makes a site's atoms differ, the largest is given. An NQR line leaves out the hyperfine field of that order, which would split it.", "The remaining notes are on the crystal's structure and ground state.", "r²SCAN can choose the wrong magnetic order, or give one to a crystal that really has none."], "caution": "Some of these results are doubtful; see the notes after them.", "values": {"sites": {"Cu": {"Vzz_1e21_V_per_m2": 3.26, "asymmetry": 0.66, "Vzz_axis": "towards a neighbouring F", "isotope": "63Cu", "quadrupole_coupling_size_MHz": 17.3, "highest_NQR_line_MHz": 9.27}, "Zn": {"Vzz_1e21_V_per_m2": -5.78, "asymmetry": 0.54, "isotope": "67Zn", "quadrupole_coupling_size_MHz": 17.0, "highest_NQR_line_MHz": 4.87}, "F1": {"Vzz_1e21_V_per_m2": 17.3, "asymmetry": 0.22}, "F2": {"Vzz_1e21_V_per_m2": 17.9, "asymmetry": 0.39}, "F3": {"Vzz_1e21_V_per_m2": 19.2, "asymmetry": 0.11}, "F4": {"Vzz_1e21_V_per_m2": 15.2, "asymmetry": 0.53}, "F5": {"Vzz_1e21_V_per_m2": 11.1, "asymmetry": 0.88}}}, "structure": {"cell": {"a": 5.01, "b": 9.583, "c": 7.162, "beta": 110.31}, "sites": [["Cu", "4e", 0.089, 0.2446, 0.4035], ["Zn", "4e", 0.4827, 0.0088, 0.7409], ["F", "4e", 0.1327, 0.5873, 0.2008], ["F", "4e", 0.1133, 0.1935, 0.6612], ["F", "4e", 0.2391, 0.6491, 0.6446], ["F", "4e", 0.3327, 0.1044, 0.01], ["F", "4e", 0.4032, 0.1187, 0.4522]], "relaxed_in": "r²SCAN", "starting_structure": "a calculated one from the Materials Project"}, "ground_state": {"method": "r²SCAN", "program": "dft", "energy_above_hull_meV_per_atom": 42, "magnetic_order": "antiferromagnetic"}, "notes_on_the_results": {"notes": ["By Löwdin's projections, Cu's d orbitals hold 8.77 electrons, and dxy + dx²−y² − (dxz + dyz)/2 − dz² is +0.04, with z along the axis of Vzz. These counts move charge from anions to cations, so they compare only between sites with like neighbours, and to about 0.03 electron. A positive imbalance makes Vzz more positive, but uneven p orbitals, which aren't counted, often outweigh it.", "Where the asymmetry is near 1, Vzz's sign and axis say little.", "The remaining notes are on the crystal's structure and ground state.", "Without a U, the gap in r²SCAN of a compound with moments on an open d shell can be several times too narrow."]}, "run_times": {"this_property": ["r²SCAN single point with electric field gradients (28 atoms, 144 k-points, spin-polarised): 1.8 min on 16 vCPUs (AMD EPYC).", "r²SCAN single point (28 atoms, 144 k-points, spin-polarised): 2.1 min on 16 vCPUs (AMD EPYC).", "Together these used 62 vCPU-minutes."]}}